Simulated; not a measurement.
{"material": "amorphous Zn₆₂In₃₈ oxide", "family": "amorphous oxide semiconductors", "design": {"base": "Zn", "second": "In", "second_percent": 38, "third": null, "third_percent": 0, "fourth": null, "fourth_percent": 0}, "nominal_atomic_percent": {"In": 17.35, "O": 54.34, "Zn": 28.31}, "method": "The learned potential PET-MAD-S 1.6 cooled 6 melts of about 102 atoms (starting temperature 2900 to 3400 K) at 63 to 590 K/ps, with its pressure corrected to DFT's, to 45% of their starting temperature, and then to 300 K in a few ps. r²SCAN+rVV10 then relaxed each glass's atoms and volume at 0 K. Springs kept the hot anions from pairing. So fast a quench leaves more disorder than a real glass has, and the composition may really crystallise or unmix. VASP then calculated the cells in r²SCAN+rVV10 at one k-point, without spin. A cell counts as relaxed if no force is over 0.15 eV/Å. A learned potential proposes how the ions follow a strain or a field, and directions in which it slides are pinned. That can leave one cell's modulus a fifth too high. The moduli are Voigt's averages, an upper bound. Neighbours are counted within 1.32 times the cation's usual distance to its three nearest anions, and their means are over the cations. The mean bond length averages each kind of bond's median. The formation energy is from the elements' crystals and molecules, whose runs had their own cutoff and k-meshes, with no correction. The electrons' responses are plain r²SCAN's. ε∞ is from our DFT code, by perturbation theory on a 3×3×3 mesh, with the cells as VASP had relaxed them. The ions' part of κ is VASP's, with Born charges from a finite field at one k-point. The spectrum is VASP's, of independent electrons on a 3×3×3 mesh, with the empty bands raised by HSE06's shift. Tauc's line is fitted where α is 30,000 to 200,000 per cm, and no gap is given where it ends well below the cells' lowest transitions. The index is at 633 nm, from our DFT code's ε∞, with that spectrum's dispersion.", "check_against_measurements": {"summary": "Against measurements on dense films and bulk glasses of oxides and oxynitrides, this method's mean error, and its root-mean-square error in a change, were: density 1% low and 5% (45 cases); Young's modulus 18% low and 21% (29 cases); index 1% high and 3% (34 cases); dielectric constant κ 3% low and 37% (76 cases); Tauc gap 13% low and 23% (31 cases, and 1 with no value). Over amorphous materials of all sorts, they were 1% high and 2% for 50 bond lengths, and 1% high and 13% for 53 coordination numbers. No formation energy or thermal conductivity was compared. Those cases had ε∞ from VASP's finite field at one k-point, so the index and κ with our DFT code's ε∞ haven't been compared with measurements.", "properties": {"density": {"bar": "met", "least_change_taken_as_resolved": "12%"}, "Young's modulus": {"bar": "missed, with an error in a change of 21% (23% among films), against a bar of 11% and 64% for predicting no change", "least_change_taken_as_resolved": "26%"}, "refractive index": {"bar": "missed, with an error in a change of 4.1% among films, against a bar of 3.5% and 19% for predicting no change", "least_change_taken_as_resolved": "7%"}, "dielectric constant κ": {"bar": "missed, with an error in a change of 37% (45% among films), against a bar of 15% and 90% for predicting no change", "least_change_taken_as_resolved": "57%"}, "mean bond length": {"bar": "missed, with an error in a change of 2.7% among films, against a bar of 2% and 22% for predicting no change", "least_change_taken_as_resolved": "4%"}, "mean coordination number": {"bar": "missed, with an error in a change of 13% (15% among films), against a bar of 10% and 69% for predicting no change", "least_change_taken_as_resolved": "17%"}}}, "density_g_per_cm3": {"mean": 6.134, "standard_error": 0.051, "cells": 6}, "youngs_modulus_gpa": {"mean": 97.2, "standard_error": 3.988, "cells": 6}, "refractive_index": {"mean": 2.222, "standard_error": 0.01, "cells": 4}, "static_dielectric_constant": {"mean": 12.885, "standard_error": 0.287, "cells": 4}, "mean_coordination": {"mean": 4.624, "standard_error": 0.014, "cells": 6}, "mean_bond_length_angstrom": {"mean": 2.059, "standard_error": 0.003, "cells": 6}, "formation_energy_ev_per_atom": {"mean": -1.627, "standard_error": 0.006, "cells": 6}, "reuss_lower_bound_on_youngs_modulus_gpa": 91.77, "neighbours": {"In": {"O": {"number": 5.283, "median_distance_angstrom": 2.148}}, "O": {"In": {"number": 1.687, "median_distance_angstrom": 2.148}, "Zn": {"number": 2.199, "median_distance_angstrom": 1.99}}, "Zn": {"O": {"number": 4.22, "median_distance_angstrom": 1.99}}}, "notes_on_the_results": {"remarks": ["1 of the 6 melts showed Bragg peaks at first, and ended amorphous only when cooled again, faster.", "HSE06's highest filled and lowest empty levels at Γ, which may be a defect's, lie 1.99, 2.20, 2.10, 1.79 eV apart in the cells. It puts the six levels on each side of the gap 1.20 eV further apart, on average, than r²SCAN does.", "No Tauc gap is given, since the fitted line ends below the cells' lowest transitions.", "The cells' own indices are 2.211, 2.213, 2.211, 2.253, and those cells' mean density is 6.148 g/cm³."]}, "run_times": ["melt and quench on the learned potential PET-MAD-S 1.6, 6 runs (96 to 103 atoms): 2,367 to 6,053 s each on 16 vCPUs (AMD EPYC, Intel Xeon).", "r²SCAN response to a field in our DFT code, 4 runs (103 atoms): 31 to 37 s each on one H100."]}